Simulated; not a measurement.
{"material": "amorphous SiO₂/largely crystalline HfO₂ with an oxide layer of 75% P and 25% Nd", "family": "dipole layers between amorphous silica and largely crystalline hafnia", "design": {"dopant": "P", "codopant": "Nd", "share": 25}, "added_cations_1e14_per_cm2": {"Nd": 1.81, "P": 5.44}, "method": "Learned potentials made this structure. NEP89 quenched the two films, and PET-MAD relaxed them, and then, with every mass set to 25 u, melted the middle of the stack at 5000 K, held it at 3200 K for 4.5 ps, cooled it to 1400 K in 9 ps and then to 100 K, and relaxed it. r²SCAN in our DFT code at 500 eV (PAW, Γ point, dipole correction) then relaxed it for up to 12 steps, towards 0.12 eV/Å. Atoms tagged 0 stayed where the potentials put them, and those tagged 2 moved as one body. The undoped stacks' and crystalline oxides' values were calculated beforehand in our DFT code, with the same PAW files. A threshold shift is the vacuum step of a blank, which is the same stack with a layer of HfO₂, less this stack's. The learned potential is poor for open 4f shells, so it melted La in place of Nd, and only the DFT relaxation tells the two apart. There Nd is trivalent, with its 4f electrons held in the core, so their levels are left out of the gap. In trials with P alone, no chain of bonds joined the silica to the hafnia in 3 of 16 cells. The shift of such a cell is that of two separate faces with the oxide between them, and not of a bonded gate stack.", "check_against_measurements": "This method missed its check: for six elements, differences between mean shifts were 0.32 V off, where 0.25 was allowed and predicting no change gives 0.44. That supports a large change's direction, and not its size. The other quantities are unchecked. No measured shift was compared for Nd. No measured shift was compared for P.", "limits": "There is no silicon channel, gate metal or fixed charge, and the layer was put at the interface by hand. The potentials have no explicit long-range electrostatics. PET-MAD's energies favour large dipoles more than r²SCAN's do, so it probably exaggerates differences between layers. The slab's free faces can set its gap. The melt's height is fixed by an assumed volume for each oxide, which the added thickness mostly repeats.", "note": "This is one small glass. Its step scatters from glass to glass by 0.6 to 1.2 V, depending on the layer, so only the mean of many is a prediction. A state's shares are as our DFT code divides it among the atoms, and another division would give other shares.", "caution": "Some of these results are doubtful; see the notes after them.", "zero_of_the_shifts": "The blank only adds HfO₂ to HfO₂, which should shift nothing, yet its vacuum step lies 0.26 ± 0.05 V from that of the stack with no layer, for an unknown cause. So the zero of these shifts is unsure by about that much, and those from the blank were mostly more negative than the measured ones.", "threshold_shift_of_all_cells_V": {"mean": -0.706, "standard_error": 0.099, "cells": 126, "mean_from_the_stack_with_no_layer": -0.432}, "r2SCAN": {"vacuum_step_hafnia_less_silica_eV": -1.073, "slab_gap_eV": 3.128, "highest_filled_state_shares": {"Si": 0.0, "O": 0.94, "Hf": 0.06, "P": 0.0, "Nd": 0.0}, "lowest_empty_state_shares": {"Si": 0.0, "O": 0.39, "Hf": 0.61, "P": 0.0, "Nd": 0.0}, "threshold_shift_V": -0.088, "largest_force_left_eV_per_angstrom": 0.1, "dopants": {"Nd": {"effective_coordination_number": 4.87, "oxygen_bond_angstrom": 2.356, "share_of_its_oxygens_on_Si": 0.09, "share_of_its_oxygens_on_Hf": 0.45}, "P": {"effective_coordination_number": 3.95, "oxygen_bond_angstrom": 1.539, "share_of_its_oxygens_on_Si": 0.08, "share_of_its_oxygens_on_Hf": 0.71}}, "Si_O_Si_bridges": 45, "oxygens_on_one_Si": 6, "O_O_bonds": 0}, "structure_from_the_learned_potentials": {"cell_angstrom": [10.5, 10.5, 31.0], "elements": "Si Si O O Si O Si O Si Si O O O O O O Si O O Si O O Si O O O O O Si O O O O Si O O Si Si O O Si O Si Si O O Si Si O O O O O O Si O O O O O O O Si O O Si O Si Si O O Si O O O O O O Hf O Hf O O O Hf O O O O O O O Hf O O Hf O O O Hf O Hf Hf Hf Hf O Hf O Hf Hf O Hf O O O O O Hf O O Hf Hf O O Hf Hf O O O O O O O O O Hf Hf O O O Hf O Hf Hf P O Nd O O O P O P O P P O P O O O O O O Nd O O O O O", "tags": "01010000111000011101111001001111111001100001110001010110001110011110111022211112211121111122122211112122122121122121211221212111121112221121111211111111111111111111111111", "positions_angstrom": [[4.026, 0.804, 6.441], [7.997, 3.879, 12.31], [7.85, 9.579, 5.595], [7.647, 6.833, 9.976], [6.425, 9.243, 6.352], [7.815, 1.216, 8.809], [9.622, 6.257, 6.27], [5.628, 2.714, 9.088], [4.766, 7.937, 11.098], [2.752, 2.532, 10.918], [1.189, 5.529, 12.021], [0.784, 2.546, 5.75], [5.471, 4.987, 5.801], [0.204, 5.222, 5.57], [9.85, 6.064, 7.889], [5.149, 7.657, 9.529], [6.832, 1.979, 9.965], [1.947, 9.967, 9.875], [6.724, 6.075, 7.862], [6.244, 6.485, 9.294], [10.328, 4.433, 10.035], [3.61, 3.845, 10.537], [0.386, 4.164, 11.543], [9.876, 7.841, 5.923], [8.093, 5.905, 5.76], [4.522, 9.491, 11.363], [2.8, 4.302, 5.689], [1.184, 4.244, 7.763], [7.569, 6.909, 11.575], [6.133, 0.986, 11.046], [1.677, 6.124, 9.475], [2.204, 2.008, 9.499], [7.242, 3.559, 13.694], [4.722, 4.028, 9.378], [5.642, 5.174, 10.015], [3.598, 0.368, 7.974], [8.024, 10.09, 8.718], [1.893, 6.641, 11.008], [6.081, 7.473, 11.968], [4.524, 2.376, 6.285], [1.084, 0.961, 6.053], [5.212, 10.276, 5.968], [9.383, 9.387, 6.165], [8.867, 9.41, 11.708], [9.643, 3.855, 12.534], [3.645, 1.464, 11.686], [1.238, 4.073, 6.151], [2.177, 0.593, 8.763], [4.113, 4.438, 7.942], [5.121, 0.386, 13.57], [6.049, 7.687, 5.954], [3.417, 7.044, 11.393], [2.629, 0.649, 5.572], [8.084, 9.633, 10.287], [8.065, 8.83, 14.502], [6.734, 9.429, 7.955], [9.28, 9.691, 7.77], [1.032, 0.646, 7.641], [7.643, 3.038, 10.948], [1.437, 2.961, 11.749], [0.96, 7.938, 11.064], [10.432, 10.447, 5.472], [4.257, 4.004, 6.384], [8.356, 9.836, 13.195], [7.721, 5.467, 12.21], [1.215, 9.499, 11.219], [10.274, 10.17, 11.45], [0.467, 5.274, 8.783], [4.895, 0.455, 11.988], [8.865, 7.797, 11.918], [2.116, 9.795, 12.539], [6.55, 6.152, 6.268], [5.526, 9.797, 24.716], [7.991, 8.378, 23.374], [2.976, 9.92, 24.83], [1.188, 3.157, 21.066], [5.73, 3.527, 16.304], [0.246, 1.256, 22.755], [6.873, 4.693, 15.32], [10.499, 9.948, 24.873], [9.827, 1.374, 24.52], [5.016, 8.22, 16.74], [0.218, 8.2, 22.764], [9.194, 4.552, 19.331], [9.594, 4.711, 24.387], [1.433, 9.941, 21.181], [8.616, 9.655, 15.868], [8.604, 4.401, 16.265], [4.014, 9.805, 19.578], [0.14, 4.958, 22.675], [3.087, 6.578, 24.757], [8.015, 4.526, 23.203], [0.624, 1.266, 20.575], [0.591, 3.037, 24.666], [8.46, 6.404, 24.848], [6.747, 9.982, 23.147], [1.07, 10.099, 14.763], [3.335, 9.035, 14.573], [5.441, 4.905, 22.766], [5.243, 3.362, 18.168], [5.555, 1.322, 22.911], [5.378, 8.582, 20.461], [4.23, 8.26, 24.268], [1.92, 3.033, 23.141], [3.222, 5.67, 19.382], [2.743, 8.287, 22.854], [1.632, 9.984, 23.223], [7.233, 2.593, 21.136], [4.282, 1.074, 24.521], [7.761, 1.021, 19.97], [1.756, 6.234, 20.99], [9.653, 8.053, 24.425], [0.4, 6.463, 24.729], [5.479, 8.29, 22.542], [2.821, 4.825, 22.913], [7.142, 2.342, 18.452], [5.808, 1.764, 25.528], [6.22, 4.276, 21.008], [6.668, 10.183, 21.084], [8.678, 2.983, 25.229], [6.956, 6.352, 23.33], [8.946, 3.211, 17.832], [8.066, 0.894, 23.799], [9.641, 1.83, 19.396], [4.35, 4.961, 24.422], [7.829, 6.354, 19.125], [5.335, 6.097, 15.308], [4.362, 4.136, 20.058], [7.125, 6.072, 21.216], [3.507, 3.038, 24.591], [9.535, 6.83, 20.552], [6.564, 4.726, 19.034], [4.52, 1.559, 18.74], [5.579, 6.79, 24.704], [2.76, 1.169, 22.999], [1.714, 6.488, 23.159], [0.146, 5.089, 20.614], [4.246, 6.996, 20.259], [6.039, 4.316, 25.208], [1.551, 4.654, 15.87], [5.048, 9.829, 15.31], [6.844, 8.016, 19.367], [10.419, 8.633, 20.703], [6.868, 2.831, 24.289], [7.927, 0.249, 16.767], [9.409, 6.891, 17.852], [0.9, 0.514, 16.784], [1.134, 5.962, 18.622], [2.267, 2.221, 16.073], [8.74, 7.384, 14.575], [3.533, 0.398, 18.624], [0.533, 3.062, 17.54], [1.949, 9.146, 13.971], [7.956, 10.296, 18.219], [5.367, 6.746, 16.719], [1.864, 3.503, 16.801], [8.932, 1.43, 16.6], [0.407, 7.176, 17.918], [2.077, 0.885, 19.05], [4.39, 5.986, 17.682], [0.965, 7.452, 16.55], [0.637, 8.46, 18.805], [2.946, 3.846, 17.878], [1.329, 7.783, 13.778], [0.105, 6.108, 14.722], [6.509, 0.496, 16.268], [6.476, 8.74, 14.613], [6.831, 6.397, 17.129], [9.399, 10.286, 20.723], [3.398, 10.426, 17.176]]}, "structure_after_r2SCAN": {"cell_angstrom": [10.5, 10.5, 31.0], "elements": "Si Si O O Si O Si O Si Si O O O O O O Si O O Si O O Si O O O O O Si O O O O Si O O Si Si O O Si O Si Si O O Si Si O O O O O O Si O O O O O O O Si O O Si O Si Si O O Si O O O O O O Hf O Hf O O O Hf O O O O O O O Hf O O Hf O O O Hf O Hf Hf Hf Hf O Hf O Hf Hf O Hf O O O O O Hf O O Hf Hf O O Hf Hf O O O O O O O O O Hf Hf O O O Hf O Hf Hf P O Nd O O O P O P O P P O P O O O O O O Nd O O O O O", "tags": "01010000111000011101111001001111111001100001110001010110001110011110111022211112211121111122122211112122122121122121211221212111121112221121111211111111111111111111111111", "positions_angstrom": [[4.026, 0.804, 6.441], [8.004, 3.828, 12.3], [7.85, 9.579, 5.595], [7.689, 6.636, 10.044], [6.425, 9.243, 6.352], [7.815, 1.216, 8.809], [9.622, 6.257, 6.27], [5.628, 2.714, 9.088], [4.805, 7.943, 11.097], [2.72, 2.539, 10.883], [1.21, 5.554, 12.002], [0.784, 2.546, 5.75], [5.471, 4.987, 5.801], [0.204, 5.222, 5.57], [9.85, 6.064, 7.889], [5.236, 7.656, 9.544], [6.838, 1.99, 9.951], [1.945, 9.956, 9.843], [6.724, 6.075, 7.862], [6.275, 6.434, 9.317], [10.334, 4.437, 10.031], [3.566, 3.856, 10.507], [0.407, 4.189, 11.532], [9.876, 7.841, 5.923], [8.093, 5.905, 5.76], [4.561, 9.494, 11.356], [2.8, 4.302, 5.689], [1.184, 4.244, 7.763], [7.587, 6.854, 11.628], [6.164, 1.001, 11.045], [1.698, 6.108, 9.455], [2.15, 2.02, 9.474], [7.282, 3.438, 13.658], [4.704, 4.014, 9.376], [5.614, 5.153, 10.028], [3.598, 0.368, 7.974], [8.024, 10.09, 8.718], [1.922, 6.653, 10.976], [6.12, 7.481, 11.971], [4.524, 2.376, 6.285], [1.084, 0.961, 6.053], [5.212, 10.276, 5.968], [9.383, 9.387, 6.165], [8.853, 9.335, 11.659], [9.646, 3.93, 12.506], [3.643, 1.455, 11.567], [1.238, 4.073, 6.151], [2.177, 0.593, 8.763], [4.113, 4.438, 7.942], [5.025, 0.496, 13.527], [6.049, 7.687, 5.954], [3.445, 7.055, 11.364], [2.629, 0.649, 5.572], [8.057, 9.55, 10.251], [7.875, 8.788, 14.421], [6.734, 9.429, 7.955], [9.28, 9.691, 7.77], [1.032, 0.646, 7.641], [7.669, 3.08, 10.888], [1.424, 2.961, 11.748], [0.979, 7.938, 10.991], [10.432, 10.447, 5.472], [4.257, 4.004, 6.384], [8.244, 9.74, 13.099], [7.627, 5.448, 12.414], [1.196, 9.5, 11.176], [10.236, 10.133, 11.412], [0.467, 5.274, 8.783], [4.886, 0.481, 11.942], [8.93, 7.716, 11.874], [2.103, 9.878, 12.464], [6.55, 6.152, 6.268], [5.556, 10.047, 24.372], [8.021, 8.628, 23.029], [3.006, 10.17, 24.485], [1.213, 3.404, 20.719], [5.976, 3.9, 16.006], [0.286, 1.514, 22.417], [7.048, 5.076, 14.899], [10.529, 10.198, 24.528], [9.857, 1.624, 24.175], [4.882, 8.292, 16.657], [0.245, 8.439, 22.418], [9.244, 4.763, 18.943], [9.624, 4.961, 24.042], [1.453, 10.181, 20.837], [8.53, 9.648, 15.706], [8.768, 4.684, 15.876], [4.082, 10.172, 19.281], [0.17, 5.2, 22.336], [3.117, 6.828, 24.412], [8.045, 4.776, 22.858], [0.655, 1.516, 20.24], [0.621, 3.287, 24.321], [8.49, 6.653, 24.503], [6.777, 10.232, 22.802], [0.991, 10.211, 14.654], [3.239, 9.073, 14.509], [5.47, 5.151, 22.428], [5.251, 3.736, 17.762], [5.585, 1.571, 22.566], [5.402, 8.869, 20.115], [4.26, 8.51, 23.923], [1.95, 3.283, 22.796], [3.224, 5.887, 19.112], [2.773, 8.537, 22.509], [1.662, 10.233, 22.878], [7.328, 2.846, 20.853], [4.312, 1.324, 24.176], [7.808, 1.286, 19.653], [1.788, 6.457, 20.67], [9.682, 8.303, 24.08], [0.43, 6.713, 24.384], [5.494, 8.536, 22.185], [2.851, 5.075, 22.568], [7.189, 2.573, 18.139], [5.838, 2.014, 25.184], [6.261, 4.494, 20.684], [6.693, 10.446, 20.751], [8.708, 3.233, 24.884], [6.986, 6.602, 22.985], [8.932, 3.419, 17.448], [8.096, 1.143, 23.454], [9.704, 2.042, 19.006], [4.38, 5.211, 24.077], [7.852, 6.589, 18.815], [5.345, 6.314, 15.032], [4.387, 4.399, 19.772], [7.169, 6.289, 20.89], [3.536, 3.288, 24.246], [9.574, 7.066, 20.221], [6.629, 4.942, 18.739], [4.519, 1.896, 18.312], [5.609, 7.04, 24.359], [2.79, 1.419, 22.654], [1.744, 6.737, 22.814], [0.158, 5.32, 20.261], [4.234, 7.31, 19.813], [6.068, 4.566, 24.863], [1.583, 4.825, 15.476], [4.915, 9.971, 15.257], [6.882, 8.246, 19.088], [10.431, 8.886, 20.375], [6.898, 3.081, 23.944], [7.922, 0.348, 16.527], [9.419, 7.136, 17.537], [0.884, 0.823, 16.547], [1.131, 6.187, 18.329], [2.311, 2.403, 15.729], [8.397, 7.258, 14.453], [3.574, 0.709, 18.288], [0.522, 3.242, 17.118], [1.869, 9.237, 13.894], [7.985, 10.477, 18.0], [5.382, 6.876, 16.465], [1.878, 3.692, 16.428], [8.953, 1.504, 16.288], [0.415, 7.402, 17.619], [2.1, 1.151, 18.692], [4.514, 5.944, 17.405], [0.979, 7.597, 16.246], [0.656, 8.704, 18.466], [2.904, 4.059, 17.538], [1.182, 7.919, 13.626], [0.037, 6.246, 14.589], [6.496, 0.611, 16.077], [6.3, 8.831, 14.545], [6.871, 6.641, 16.85], [9.432, 10.547, 20.432], [3.431, 10.648, 16.866]]}, "notes_on_the_results": {"known_limit": "Where our DFT code holds a lanthanide's 4f shell in the core, it uses pslibrary's PAW files with an added f projector. That projector was set by agreement with VASP, so a repeat in VASP isn't wholly independent. "}, "run_times": ["melt and quench of 2 cells with the learned potential PET-MAD, 64 runs (170 atoms): 2,519 to 5,143 s each on 4 vCPUs (AMD EPYC, Intel Xeon).", "r²SCAN relaxation in our DFT code, 127 runs (170 atoms): 147 to 1,183 s each on 16 vCPUs (AMD EPYC, Intel Xeon).", "HSE06 single point in our DFT code, 4 runs (170 atoms): 701 to 963 s each on 16 vCPUs (Intel Xeon).", "r²SCAN relaxation in our DFT code (170 atoms): 905 s on 16 vCPUs (Intel Xeon)."]}